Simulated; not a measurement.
{"formula": "Na5VO5", "space_group": "Pbcm", "property": "electronic permittivity and Born charges", "method": {"name": "HSE06 perturbation theory, with the ions held, on the structure from r²SCAN", "program": "dft", "known_error": "In our tests of HSE06 on 19 crystals without moments, the electronic permittivity was typically 2% from the measured one, and at worst 35% too low."}, "notes": ["The indices and the reflectance, at normal incidence, hold well below the gap and above the vibrations, and the polarisability is by Clausius and Mossotti's relation. A single permittivity is a mean over directions, and the single index and the reflectance follow from the mean electronic permittivity. The principal indices are listed lowest first, and the birefringence is their spread.", "Tensors have x along a and y in the plane of a and b, and a Born tensor is that of the atom at its site's listed position, with a row for each direction of the field. An element's sites are numbered in the structure's order.", "The structure's stability wasn't tested in HSE06.", "The remaining notes are on the crystal's structure and ground state.", "In our tests on thirteen oxides of pentavalent V, the gap in r²SCAN was from 13% narrower than the measured one to 30% wider, and more often wider."], "caution": "The crystal's structure or ground state is in some doubt; see the notes after the results.", "values": {"electronic_permittivity": 2.71, "refractive_index": 1.65, "principal_refractive_indices": [1.636, 1.648, 1.652], "birefringence": 0.016, "reflectance_below_the_gap": 0.06, "electronic_polarisability_Å3_per_formula_unit": 13.0, "electronic_permittivity_tensor": [[2.68, 0, 0], [0, 2.73, 0], [0, 0, 2.72]], "born_charges_e": [{"site": "Na1", "mean": 0.96, "tensor": [[0.88, 0, 0], [0, 1.09, -0.02], [0, 0.11, 0.9]]}, {"site": "Na2", "mean": 1.11, "tensor": [[1.1, 0.02, 0], [-0.14, 1.02, 0], [0, 0, 1.22]]}, {"site": "Na3", "mean": 1.12, "tensor": [[1.03, -0.05, 0], [-0.02, 1.23, 0], [0, 0, 1.09]]}, {"site": "Na4", "mean": 1.02, "tensor": [[1.1, -0.01, 0], [-0.09, 0.94, -0.2], [-0.09, -0.08, 1.01]]}, {"site": "V", "mean": 3.06, "tensor": [[3.1, -0.01, 0], [-0.02, 3.03, 0], [0, 0, 3.05]]}, {"site": "O1", "mean": -1.65, "tensor": [[-2.78, -0.74, 0], [-0.59, -1.22, 0], [0, 0, -0.95]]}, {"site": "O2", "mean": -1.79, "tensor": [[-1.67, 0.02, 0], [0.02, -1.85, 0], [0, 0, -1.85]]}, {"site": "O3", "mean": -1.58, "tensor": [[-1.82, -0.95, 0], [-0.92, -1.98, 0], [0, 0, -0.94]]}, {"site": "O4", "mean": -1.63, "tensor": [[-1.03, -0.13, 0.28], [-0.19, -1.6, 0.8], [0.35, 0.99, -2.27]]}]}, "structure": {"cell": {"a": 5.742, "b": 15.951, "c": 6.564}, "sites": [["Na", "4c", 0.0209, 0.25, 0], ["Na", "4d", 0.1754, 0.0839, 0.25], ["Na", "4d", 0.5061, 0.2307, 0.25], ["Na", "8e", 0.2805, 0.5814, 0.0145], ["V", "4d", 0.2877, 0.4071, 0.25], ["O", "4d", -0.0089, 0.9461, 0.25], ["O", "4d", 0.1404, 0.6726, 0.25], ["O", "4d", 0.4812, 0.4887, 0.25], ["O", "8e", 0.3448, 0.1532, 0.5391]], "relaxed_in": "r²SCAN", "starting_structure": "a calculated one from the Materials Project"}, "ground_state": {"method": "r²SCAN", "program": "dft", "energy_above_hull_meV_per_atom": 0, "magnetic_order": "none"}, "notes_on_the_results": {"notes": ["The remaining notes are on the crystal's structure and ground state.", "Learned potentials relaxed some other structures of this formula and put them higher, and DFT didn't calculate them, so one may still be lower."]}, "run_times": {"this_property": ["HSE06 single point (44 atoms, 8 k-points): 43 s on 16 vCPUs (Intel Xeon).", "HSE06 DFPT permittivity and Born charges with their ground state (44 atoms, 8 k-points, further k-points of its own for the field's response): 74 s on 32 vCPUs (AMD EPYC).", "Together these used 51 vCPU-minutes."]}}